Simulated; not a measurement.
{"formula": "C8H6Cl2Cu2N4", "space_group": "P2_1/c", "property": "electric field gradients and quadrupole couplings", "method": {"name": "r²SCAN+rVV10", "program": "dft", "known_error": "In our tests on 74 crystals, 83 quadrupole couplings of various elements lay typically 10% from the measured ones, and within 25% four times in five, though small ones can be far off."}, "notes": ["The gradients are for atoms at rest. Vzz is the tensor's principal value of largest size. A coupling is the size of eQVzz/h, for the isotope's tabulated quadrupole moment Q (Stone, IAEA, INDC(NDS)-0833, 2021). A site's number counts its element's sites in the structure's order.", "Our tests had no ²H, and no ¹⁴N in a molecule. Where water or a CH₃, NH₃ or NH₄ group turns, a measured coupling is an average, and can be far smaller.", "The remaining notes are on the crystal's structure and ground state.", "r²SCAN binds monovalent Cu in halides too weakly against divalent Cu and the metal, by 0.3 to 0.5 eV for each Cu atom in our tests against measurement. So it makes the real CuCl, CuBr and CuI unstable, and halides with less Cu too stable.", "r²SCAN+rVV10 puts Cu's and Ag's filled d levels too high, so such a compound's gap is typically 0.6 to 1.1 eV too narrow, and can close."], "caution": "Some of these results are doubtful; see the notes after them.", "values": {"sites": {"Cu": {"Vzz_1e21_V_per_m2": -4.15, "asymmetry": 0.93, "Vzz_axis": "at 36° to its shortest bond (to N)", "isotope": "63Cu", "quadrupole_coupling_size_MHz": 22.1, "highest_NQR_line_MHz": 12.5}, "C1": {"Vzz_1e21_V_per_m2": 2.79, "asymmetry": 0.9}, "C2": {"Vzz_1e21_V_per_m2": 2.91, "asymmetry": 0.75}, "C3": {"Vzz_1e21_V_per_m2": 3.49, "asymmetry": 0.1}, "C4": {"Vzz_1e21_V_per_m2": 2.79, "asymmetry": 0.36}, "N1": {"Vzz_1e21_V_per_m2": -7.84, "asymmetry": 0.44, "isotope": "14N", "quadrupole_coupling_size_MHz": 3.87, "highest_NQR_line_MHz": 3.33}, "N2": {"Vzz_1e21_V_per_m2": -7.92, "asymmetry": 0.4, "isotope": "14N", "quadrupole_coupling_size_MHz": 3.91, "highest_NQR_line_MHz": 3.33}, "H1": {"Vzz_1e21_V_per_m2": 2.79, "asymmetry": 0.06, "isotope": "2H", "quadrupole_coupling_size_MHz": 0.193, "highest_NQR_line_MHz": 0.148}, "H2": {"Vzz_1e21_V_per_m2": 2.78, "asymmetry": 0.1, "isotope": "2H", "quadrupole_coupling_size_MHz": 0.192, "highest_NQR_line_MHz": 0.149}, "H3": {"Vzz_1e21_V_per_m2": 2.79, "asymmetry": 0.06, "isotope": "2H", "quadrupole_coupling_size_MHz": 0.193, "highest_NQR_line_MHz": 0.147}, "Cl": {"Vzz_1e21_V_per_m2": -5.95, "asymmetry": 0.53, "isotope": "35Cl", "quadrupole_coupling_size_MHz": 11.8, "highest_NQR_line_MHz": 6.14}}}, "structure": {"cell": {"a": 6.293, "b": 13.279, "c": 6.542, "beta": 114.44}, "sites": [["Cu", "4e", 0.0338, 0.2291, 0.218], ["C", "4e", 0.1991, 0.5452, 0.254], ["C", "4e", 0.3076, 0.6148, 0.9293], ["C", "4e", 0.3472, 0.0124, 0.6949], ["C", "4e", 0.415, 0.5249, 0.0317], ["N", "4e", 0.1095, 0.6334, 0.1572], ["N", "4e", 0.1573, 0.6654, 0.9852], ["H", "4e", 0.1472, 0.5206, 0.3847], ["H", "4e", 0.3411, 0.6498, 0.7958], ["H", "4e", 0.4053, 0.0839, 0.779], ["Cl", "4e", 0.2762, 0.1838, 0.0522]], "relaxed_in": "r²SCAN+rVV10", "starting_structure": "a measured one from the Crystallography Open Database"}, "ground_state": {"method": "r²SCAN+rVV10", "program": "dft", "energy_above_hull_meV_per_atom": 297, "magnetic_order": "none"}, "notes_on_the_results": {"notes": ["By Löwdin's projections, Cu's d orbitals hold 9.68 electrons, and dxy + dx²−y² − (dxz + dyz)/2 − dz² is −0.02, with z along the axis of Vzz. These counts move charge from anions to cations, so they compare only between sites with like neighbours, and to about 0.03 electron. A positive imbalance makes Vzz more positive, but uneven p orbitals, which aren't counted, often outweigh it.", "Where the asymmetry is near 1, Vzz's sign and axis say little.", "The remaining notes are on the crystal's structure and ground state.", "Its volume ends 5% smaller than in the measured structure from which it began. The calculation leaves out thermal and zero-point expansion."]}, "run_times": {"this_property": ["r²SCAN+rVV10 single point with electric field gradients (44 atoms, 84 k-points): 29 s on 16 vCPUs (AMD EPYC).", "r²SCAN+rVV10 single point (44 atoms, 84 k-points): 36 s on 16 vCPUs (AMD EPYC).", "Together these used 17 vCPU-minutes."]}}